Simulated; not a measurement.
{"formula": "Ti4V2In3N3", "space_group": "C2/c", "property": "relaxed structure and formation energy", "method": {"name": "r²SCAN", "program": "dft", "known_error": "On magnetic metals in our tests, it missed measured formation enthalpies by 0.08 eV per atom and volumes by 2% on average. Its competing phases and elements may have used any of our builds. Put on one zero, their energies agreed within 0.13 meV per atom in nine of ten, but about one magnetic run in fifty ended in another state."}, "notes": ["A learned potential took the relaxation's first steps, and DFT finished it. No distortion of lower symmetry was looked for, except any that an order of spins or orbitals brings, so the crystal may be unstable against one.", "The hull is built from a list of measured and predicted phases of these elements, in the same method. Most of those were relaxed by a learned potential and then loosely by DFT, which in a few left the potential's cell as it was.", "In our tests the cohesive energies of 22 transition metals missed by 0.4 eV per atom on average, and a compound carries its elements' errors in proportion.", "The states at the Fermi level are averaged over about 0.1 eV.", "A label such as Ti1 counts that element's sites, in the structure's order.", "Our list of phases has no other structure of this formula, so none was compared.", "r²SCAN can give a metal moments that are too large, or that the real one lacks, and can choose the wrong order."], "values": {"formation_energy_eV_per_atom": -1.046, "energy_above_hull_meV_per_atom": 50, "cohesive_energy_eV_per_atom": 5.18, "band_gap_eV": 0.0, "states_at_fermi_level_per_eV_per_atom": 0.51, "unenhanced_sommerfeld_coefficient_mJ_per_K2_per_mol_of_atoms": 1.19, "density_g_per_cm3": 6.74, "volume_Å3_per_atom": 13.97, "magnetic_order": "antiferromagnetic", "kind_of_order_is_decided_in_this_method": true, "net_moment_μB_per_formula_unit": 0.0, "dimensions_of_bonding": 3, "is_polar": false, "nearest_neighbours_Å": {"Ti–N": 2.06, "V–N": 2.06, "V–In": 2.94}, "neighbours": {"Ti1 and Ti2": "3 N at 2.06 to 2.08 Å, 4 V at 2.79 to 3.08 Å, 5 Ti at 2.82 to 3.07 Å and 3 In at 2.95 to 2.96 Å", "V": "3 N (2 at 2.06 and 1 at 2.08 Å), 1 V at 2.74 Å, 8 Ti at 2.79 to 3.08 Å and 3 In (1 at 2.94 and 2 at 2.95 Å)", "In1 and In2": "2 V at 2.94 to 2.95 Å, 4 Ti at 2.95 to 2.96 Å and 6 In at 2.99 to 3.09 Å [anticuboctahedron]", "N1": "4 Ti (2 at 2.06 and 2 at 2.07 Å) and 2 V at 2.08 Å [NTi₄V₂ octahedron, angles 84 to 96°]", "N2": "2 V at 2.06 Å and 4 Ti (2 at 2.07 and 2 at 2.08 Å) [NV₂Ti₄ octahedron, angles 83 to 96°]"}, "lowest_mixture_of_other_formulas": [{"formula": "TiVN", "space_group": "P4/nmm", "share_of_atoms": 0.3, "formation_energy_eV_per_atom": -1.349, "structure_is_from": "our own calculations"}, {"formula": "InTi4N3", "space_group": "P6_3/mmc", "share_of_atoms": 0.267, "formation_energy_eV_per_atom": -1.591, "structure_is_by_analogy": true}, {"formula": "V2In5", "space_group": "P4/mbm", "share_of_atoms": 0.233, "formation_energy_eV_per_atom": -0.106, "structure_is_by_analogy": true}, {"formula": "Ti2InN", "space_group": "P6_3/mmc", "share_of_atoms": 0.2, "formation_energy_eV_per_atom": -1.21, "structure_is_from": "the Materials Project"}], "energy_above_that_mixture_meV_per_atom": 50}, "structure": {"cell": {"a": 9.172, "b": 5.291, "c": 14.15, "beta": 102.49}, "sites": [["Ti", "8f", 0.1098, 0.0864, 0.0792], ["Ti", "8f", 0.2251, 0.0807, 0.4207], ["V", "8f", 0.0554, 0.4183, 0.9227], ["In", "4e", 0, 0.909, 0.25], ["In", "8f", 0.1634, 0.4191, 0.2505], ["N", "4c", 0.25, 0.25, 0], ["N", "8f", 0.0843, 0.2485, 0.4998]], "relaxed_in": "r²SCAN", "before_relaxation": {"source": "a calculated one from the Open Quantum Materials Database", "space_group": "C2/c", "cell": {"a": 9.198, "b": 5.313, "c": 14.097, "beta": 102.59}, "sites": [["Ti", "8f", 0.1099, 0.0843, 0.0804], ["Ti", "8f", 0.2237, 0.0833, 0.4196], ["V", "8f", 0.0586, 0.4168, 0.9265], ["In", "4e", 0, 0.909, 0.25], ["In", "8f", 0.1622, 0.4223, 0.25], ["N", "4c", 0.25, 0.25, 0], ["N", "8f", 0.0835, 0.2495, 0.5]]}}, "notes_on_the_results": {"notes": ["Through its 3 N, each Ti shares edges with 2 Ti and 1 V, and corners with 5 Ti (Ti–N–Ti 94 to 180°) and 4 V. Through its 3 N, V shares edges with 2 Ti and 1 V, and corners with 8 Ti and 1 V (V–N–V 180°). That count leaves out In.", "The formation energy is relative to ω-Ti (lower in r²SCAN than its usual form), bcc V, tetragonal In and N₂ molecules."]}, "run_times": {"relaxation_and_ground_state": ["The learned potential PET-OMat, first guess at the structure, which DFT may not use (24 atoms): 13 s on 4 vCPUs (AMD EPYC).", "r²SCAN single point, 18 runs: from 13 s (24 atoms, 36 k-points, spin-polarised) to 3.4 min (48 atoms, 60 k-points, spin-polarised, light settings) on 16 vCPUs, summing to 15 min.", "r²SCAN relaxation, 4 runs (spin-polarised): from 42 s (48 atoms, 60 k-points, 6 steps) to 2.0 min (48 atoms, 72 k-points, 5 steps) on 16 vCPUs, summing to 6.2 min.", "r²SCAN single point with band energies (48 atoms, 144 k-points, bands at 135 k-points, spin-polarised): 2.8 min on 16 vCPUs (AMD EPYC).", "Together these used 6.3 vCPU-hours."]}}